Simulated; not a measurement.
{"formula": "Sc12Co6Sb", "space_group": "Im-3", "property": "orbital make-up of the electronic states", "method": {"name": "r²SCAN, with Löwdin's projections of the states", "program": "our DFT code", "known_error": "In our tests on 61 crystals, our DFT code and VASP agreed within 0.05 eV on a centre and 1 point on a share nine times in ten, but another choice of orbitals often changes a share by 10 to 60% of itself, and typically moves a centre by 0.1 eV, or by 0.3 for an early metal's d and 0.7 for a metal's p."}, "notes": ["Our DFT code projects the states on free atoms' orbitals, made orthogonal by Löwdin's method, and our own script averages over energy, so counts and shares are approximate.", "A shell's centre is the mean energy of the middle 80% of its filled states, over all its element's atoms, and its marks are the means around their 10% and 90% points. Its count includes its share of the bonds, so a formally empty shell has one too.", "Energies are from the Fermi level, and states are counted down to −12 eV, or −17 for Sc 3d, Sb 5s and Sb 5p. A shell may have gaps between its marks, so its centre is a mean and needn't be a level. Weight in a distant band can pull a mark far out, and the centre too.", "Densities of states are of both spins, and are converged to about 5%, except beside narrow peaks and in dips. Those at the Fermi level are averaged over about 0.1 eV, so beside a steep edge they take in its tail.", "The rest of the states lies in shells that aren't named, such as most elements' outer s, or in no orbital, as between the atoms. Most metals' empty p shells aren't projected on, so their neighbours' counts and shares take in part of that weight.", "The d shell of Sc is wide enough to take in part of the neighbours' states, so its weight in the filled states and at the Fermi level can be too high.", "These states are calculated without spin–orbit coupling, which would split Sb 5p.", "The remaining notes are on the crystal's structure and ground state.", "r²SCAN puts the magnetic metals Cr, Fe and Co too low in energy beside many of their compounds, so one that has been made can seem unstable, most of all where that element is among its competing phases."], "caution": "The crystal's structure or ground state is in some doubt; see the notes after the results.", "structure": {"cell": {"a": 8.984}, "sites": [["Sc", "24g", 0, 0.1996, 0.2981], ["Co", "12e", 0.1189, 0, 0.5], ["Sb", "2a", 0, 0, 0]], "relaxed_in": "r²SCAN", "starting_structure": "a calculated one from the Alexandria database"}, "values": {"filled_shells": {"Sc 3d": {"electrons_per_atom": 1.9, "centre_eV": -1.58, "lower_mark_eV": -3.3, "upper_mark_eV": -0.4}, "Co 3d": {"electrons_per_atom": 8.0, "centre_eV": -1.96, "lower_mark_eV": -3.1, "upper_mark_eV": -0.9}, "Sb 5s": {"electrons_per_atom": 1.6, "centre_eV": -10.23, "lower_mark_eV": -10.3, "upper_mark_eV": -8.0}, "Sb 5p": {"electrons_per_atom": 4.1, "centre_eV": -3.45, "lower_mark_eV": -4.6, "upper_mark_eV": -1.6}}, "states_at_the_fermi_level_per_eV_per_atom": 0.5, "mean_states_per_eV_per_atom_in_ranges_from_the_fermi_level": {"−1.5 to 0 eV": 1.09, "−0.3 to 0 eV": 0.49, "0 to 0.3 eV": 0.64, "0 to 1.5 eV": 1.13}, "shares_at_the_fermi_level_percent": {"Sc 3d": 56, "Co 3d": 24, "Sb 5p": 1, "the rest": 19}, "states_at_the_fermi_level_per_eV_per_atom_of_its_element": {"Sc 3d": 0.45, "Co 3d": 0.38, "Sb 5s": 0.007, "Sb 5p": 0.069}}, "ground_state": {"method": "r²SCAN", "program": "our DFT code", "energy_above_hull_meV_per_atom": 42, "magnetic_order": "ferrimagnetic", "kind_of_order_is_decided_in_this_method": false}, "notes_on_the_results": {"notes": ["Within 1.5 eV of the Fermi level the density of states, per eV and atom and averaged over about 0.1 eV, is highest (2.25) at −1.40 eV. It stays above half of that from −2.63 to −1.23 eV, which reaches beyond those 1.5 eV. Within 1.5 eV of the Fermi level it is lowest (0.45) at −0.10 eV.", "The remaining notes are on the crystal's structure and ground state.", "The magnetic order is undecided, since the lowest states are too close to rank with confidence. DFT often gives a metal weak moments that the real one lacks, so this one's may not be real."]}, "run_times": {"this_property": ["Our DFT code, r²SCAN single point with density of states (19 atoms, 6×6×6 k-mesh, 11×11×11 k-mesh for the density of states, spin-polarised): 60 s on 16 vCPUs (AMD EPYC)."]}}